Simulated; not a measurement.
{"material": "amorphous SiO₂/largely crystalline HfO₂ with an oxide layer of 75% Dy and 25% Y", "family": "dipole layers between amorphous silica and largely crystalline hafnia", "design": {"dopant": "Y", "codopant": "Dy", "share": 75}, "added_cations_1e14_per_cm2": {"Dy": 5.44, "Y": 1.81}, "method": "Learned potentials made this structure. NEP89 quenched the two films, and PET-MAD relaxed them, and then, with every mass set to 25 u, melted the middle of the stack at 5000 K, held it at 3200 K for 4.5 ps, cooled it to 1400 K in 9 ps and then to 100 K, and relaxed it. r²SCAN in our DFT code at 500 eV (PAW, Γ point, dipole correction) then relaxed it for up to 12 steps, towards 0.12 eV/Å. Atoms tagged 0 stayed where the potentials put them, and those tagged 2 moved as one body. The undoped stacks' and crystalline oxides' values were calculated beforehand in our DFT code, with the same PAW files. A threshold shift is the vacuum step of a blank, which is the same stack with a layer of HfO₂, less this stack's. The learned potential is poor for open 4f shells, so it melted Y in place of Dy, and only the DFT relaxation tells the two apart. There Dy is trivalent, with its 4f electrons held in the core, so their levels are left out of the gap.", "check_against_measurements": "This method missed its check: for six elements, differences between mean shifts were 0.32 V off, where 0.25 was allowed and predicting no change gives 0.44. That supports a large change's direction, and not its size. The other quantities are unchecked. Measured with Dy alone, in other stacks: about −0.25 V from a 1 nm cap, of which an unknown share reached the interface (Van Elshocht et al., Journal of Vacuum Science and Technology B 27, 209, 2009). Measured with Y alone, in other stacks: −0.14 V for 0.1 nm of its oxide, and −0.22 V for 0.7 nm (Zheng et al., IEEE Transactions on Electron Devices, 2022).", "limits": "There is no silicon channel, gate metal or fixed charge, and the layer was put at the interface by hand. The potentials have no explicit long-range electrostatics. PET-MAD's energies favour large dipoles more than r²SCAN's do, so it probably exaggerates differences between layers. The slab's free faces can set its gap. The melt's height is fixed by an assumed volume for each oxide, which the added thickness mostly repeats.", "note": "This is one small glass. Its step scatters from glass to glass by 0.6 to 1.2 V, depending on the layer, so only the mean of many is a prediction. A state's shares are as our DFT code divides it among the atoms, and another division would give other shares.", "caution": "Some of these results are doubtful; see the notes after them.", "zero_of_the_shifts": "The blank only adds HfO₂ to HfO₂, which should shift nothing, yet its vacuum step lies 0.26 ± 0.05 V from that of the stack with no layer, for an unknown cause. So the zero of these shifts is unsure by about that much, and those from the blank were mostly more negative than the measured ones.", "threshold_shift_of_all_cells_V": {"mean": -0.321, "standard_error": 0.068, "cells": 128, "mean_from_the_stack_with_no_layer": -0.056}, "r2SCAN": {"vacuum_step_hafnia_less_silica_eV": -1.711, "slab_gap_eV": 4.126, "highest_filled_state_shares": {"Si": 0.0, "O": 0.96, "Hf": 0.02, "Dy": 0.02, "Y": 0.0}, "lowest_empty_state_shares": {"Si": 0.0, "O": 0.41, "Hf": 0.58, "Dy": 0.01, "Y": 0.0}, "threshold_shift_V": 0.167, "largest_force_left_eV_per_angstrom": 0.06, "dopants": {"Dy": {"effective_coordination_number": 5.19, "oxygen_bond_angstrom": 2.262, "share_of_its_oxygens_on_Si": 0.27, "share_of_its_oxygens_on_Hf": 0.73}, "Y": {"effective_coordination_number": 5.1, "oxygen_bond_angstrom": 2.258, "share_of_its_oxygens_on_Si": 0.45, "share_of_its_oxygens_on_Hf": 0.73}}, "Si_O_Si_bridges": 44, "oxygens_on_one_Si": 9, "O_O_bonds": 0}, "structure_from_the_learned_potentials": {"cell_angstrom": [10.5, 10.5, 29.0], "elements": "Si O Si Si Si O O O O Si O O Si O O O O O Si O O Si O O Si Si O Si O Si O O O O Si O O Si O Si O O O Si Si O Si Si Si O Si O O O Si O O O O O O O O Si O O O O O Si O O Hf O Hf O O O O O O Hf O O O Hf Hf O Hf O O Hf Hf Hf O O Hf O Hf O O Hf Hf Hf O Hf O O O Hf O O Hf Hf Hf O O O O O O Hf O O Hf O O O O O O O O O O Hf O O Hf Hf O O O O Dy Dy O O Y Dy Y Dy O O O O O Dy O O Dy O O O", "tags": "00001001110001000001110011011001110110111000011011000011100110111100100022121212221221212222211121112112212222112212212112211122222111111211111111111111111111111111", "positions_angstrom": [[8.664, 9.329, 6.157], [10.185, 8.838, 6.096], [7.684, 6.596, 6.01], [7.259, 2.282, 8.436], [7.897, 9.612, 12.675], [2.057, 10.131, 6.078], [5.978, 1.662, 7.643], [2.146, 6.174, 11.434], [5.052, 6.187, 17.66], [2.782, 2.362, 9.038], [9.453, 3.037, 5.164], [3.985, 9.291, 7.554], [4.941, 5.082, 6.184], [10.239, 0.203, 9.438], [10.035, 4.465, 7.413], [1.264, 8.725, 8.142], [8.048, 9.364, 7.677], [1.68, 3.224, 8.21], [7.469, 8.053, 8.477], [4.368, 8.005, 11.883], [3.594, 7.433, 9.627], [3.545, 5.939, 17.118], [6.226, 5.941, 5.667], [8.746, 0.332, 5.547], [5.19, 4.427, 9.158], [3.795, 6.541, 11.102], [8.416, 2.32, 7.321], [9.144, 0.935, 10.451], [4.11, 3.235, 9.262], [5.539, 1.998, 6.097], [4.389, 0.881, 5.826], [7.185, 5.82, 14.413], [10.44, 8.304, 10.451], [7.826, 1.402, 9.629], [3.386, 0.126, 6.868], [2.372, 1.904, 10.542], [0.479, 4.876, 9.838], [2.026, 5.938, 6.031], [8.511, 10.217, 11.339], [4.88, 9.533, 11.543], [6.676, 3.712, 9.064], [6.88, 1.986, 5.174], [7.811, 8.13, 5.409], [4.512, 8.522, 8.855], [0.859, 4.606, 8.327], [9.69, 2.05, 11.421], [2.37, 0.573, 11.5], [1.22, 8.806, 6.521], [0.698, 5.372, 11.33], [4.896, 5.438, 10.412], [9.922, 4.499, 5.784], [8.8, 5.603, 5.388], [1.813, 5.718, 7.632], [5.887, 7.891, 8.336], [9.153, 7.588, 11.096], [0.842, 4.255, 12.494], [3.889, 0.183, 12.051], [4.932, 5.23, 7.787], [3.539, 5.602, 5.565], [2.003, 9.837, 10.477], [1.472, 0.778, 12.782], [0.9, 5.006, 5.267], [5.073, 9.637, 9.957], [0.739, 9.409, 9.556], [7.964, 7.716, 9.99], [8.316, 8.002, 12.484], [4.967, 3.49, 5.873], [1.839, 7.519, 5.778], [8.43, 10.17, 14.046], [8.409, 1.913, 5.75], [7.998, 6.759, 7.625], [3.024, 1.074, 8.111], [6.265, 5.235, 22.311], [7.376, 3.485, 22.02], [4.181, 10.088, 19.726], [10.098, 10.482, 21.823], [10.326, 1.149, 15.556], [7.707, 1.736, 23.834], [8.715, 9.401, 19.584], [4.898, 1.732, 23.786], [10.097, 3.478, 21.818], [3.6, 10.482, 23.409], [2.897, 7.405, 16.881], [2.128, 10.481, 22.017], [7.378, 10.487, 22.021], [1.403, 4.17, 16.6], [1.013, 1.732, 22.3], [6.689, 2.592, 17.66], [1.015, 8.732, 22.302], [2.456, 8.733, 23.832], [2.455, 1.735, 23.825], [8.852, 3.482, 23.407], [1.014, 5.231, 22.3], [9.999, 3.475, 19.658], [7.142, 7.31, 18.455], [9.048, 3.468, 14.67], [6.265, 8.736, 22.309], [3.575, 8.117, 19.394], [1.686, 0.903, 16.34], [6.022, 5.356, 20.257], [4.849, 10.485, 21.826], [5.366, 7.104, 19.564], [1.655, 8.499, 18.173], [8.852, 10.484, 23.409], [7.709, 5.233, 23.836], [2.744, 3.298, 19.595], [10.15, 1.733, 23.779], [4.899, 5.234, 23.785], [2.127, 6.982, 22.018], [6.262, 1.735, 22.31], [5.452, 10.414, 18.153], [3.568, 1.481, 19.812], [3.601, 6.981, 23.41], [3.598, 3.482, 23.409], [10.353, 0.116, 19.704], [10.095, 6.981, 21.819], [4.898, 8.732, 23.782], [8.598, 7.529, 15.839], [2.456, 5.232, 23.831], [0.401, 10.286, 17.825], [6.41, 1.676, 20.189], [8.854, 6.982, 23.41], [7.708, 8.738, 23.836], [0.921, 1.884, 20.167], [6.562, 3.544, 19.44], [1.008, 8.963, 20.122], [4.847, 6.983, 21.826], [10.15, 5.23, 23.775], [4.847, 3.482, 21.827], [2.128, 3.484, 22.014], [10.15, 8.728, 23.778], [3.429, 5.033, 15.779], [0.062, 7.348, 18.075], [5.992, 8.942, 20.2], [4.594, 3.635, 18.897], [9.047, 5.4, 15.061], [1.049, 4.679, 20.118], [7.377, 6.986, 22.026], [7.351, 0.218, 18.913], [6.905, 6.736, 16.503], [1.638, 9.432, 15.819], [2.31, 2.505, 17.702], [8.416, 4.625, 19.585], [2.557, 5.101, 18.116], [0.022, 2.244, 13.398], [4.561, 1.844, 17.493], [4.196, 5.83, 12.738], [10.297, 3.515, 17.609], [3.893, 9.248, 16.009], [9.517, 9.542, 15.904], [2.506, 4.929, 13.775], [5.933, 7.086, 13.346], [0.645, 5.484, 15.244], [8.048, 0.216, 17.056], [2.964, 10.177, 17.955], [6.23, 9.518, 12.524], [5.547, 7.862, 15.348], [9.092, 7.099, 19.529], [1.727, 2.948, 15.067], [9.817, 6.2, 11.664], [8.64, 2.41, 16.56], [8.066, 5.038, 16.715], [3.669, 0.888, 15.729], [8.927, 1.648, 19.255]]}, "structure_after_r2SCAN": {"cell_angstrom": [10.5, 10.5, 29.0], "elements": "Si O Si Si Si O O O O Si O O Si O O O O O Si O O Si O O Si Si O Si O Si O O O O Si O O Si O Si O O O Si Si O Si Si Si O Si O O O Si O O O O O O O O Si O O O O O Si O O Hf O Hf O O O O O O Hf O O O Hf Hf O Hf O O Hf Hf Hf O O Hf O Hf O O Hf Hf Hf O Hf O O O Hf O O Hf Hf Hf O O O O O O Hf O O Hf O O O O O O O O O O Hf O O Hf Hf O O O O Dy Dy O O Y Dy Y Dy O O O O O Dy O O Dy O O O", "tags": "00001001110001000001110011011001110110111000011011000011100110111100100022121212221221212222211121112112212222112212212112211122222111111211111111111111111111111111", "positions_angstrom": [[8.664, 9.329, 6.157], [10.185, 8.838, 6.096], [7.684, 6.596, 6.01], [7.259, 2.282, 8.436], [7.976, 9.711, 12.632], [2.057, 10.131, 6.078], [5.978, 1.662, 7.643], [2.22, 6.2, 11.428], [5.32, 6.38, 17.359], [2.796, 2.37, 9.03], [9.453, 3.037, 5.164], [3.985, 9.291, 7.554], [4.941, 5.082, 6.184], [10.279, 0.21, 9.346], [10.035, 4.465, 7.413], [1.264, 8.725, 8.142], [8.048, 9.364, 7.677], [1.68, 3.224, 8.21], [7.469, 8.053, 8.477], [4.43, 8.083, 11.839], [3.591, 7.449, 9.619], [3.808, 6.149, 16.809], [6.226, 5.941, 5.667], [8.746, 0.332, 5.547], [5.213, 4.431, 9.147], [3.874, 6.587, 11.074], [8.416, 2.32, 7.321], [9.19, 0.945, 10.353], [4.118, 3.251, 9.271], [5.539, 1.998, 6.097], [4.389, 0.881, 5.826], [7.299, 5.833, 14.266], [10.485, 8.319, 10.427], [7.814, 1.362, 9.604], [3.386, 0.126, 6.868], [2.389, 1.917, 10.534], [0.462, 4.992, 9.806], [2.026, 5.938, 6.031], [8.64, 10.222, 11.278], [4.942, 9.604, 11.494], [6.692, 3.707, 9.064], [6.88, 1.986, 5.174], [7.811, 8.13, 5.409], [4.512, 8.522, 8.855], [0.859, 4.606, 8.327], [9.76, 2.107, 11.244], [2.408, 0.577, 11.475], [1.22, 8.806, 6.521], [0.742, 5.452, 11.295], [4.967, 5.491, 10.356], [9.922, 4.499, 5.784], [8.8, 5.603, 5.388], [1.813, 5.718, 7.632], [5.887, 7.891, 8.336], [9.191, 7.648, 11.086], [0.905, 4.28, 12.378], [3.94, 0.236, 12.019], [4.932, 5.23, 7.787], [3.539, 5.602, 5.565], [2.038, 9.851, 10.451], [1.511, 0.753, 12.759], [0.9, 5.006, 5.267], [5.084, 9.679, 9.905], [0.772, 9.428, 9.533], [7.987, 7.72, 9.989], [8.354, 8.079, 12.458], [4.967, 3.49, 5.873], [1.839, 7.519, 5.778], [8.533, 10.326, 13.961], [8.409, 1.913, 5.75], [7.998, 6.759, 7.625], [3.024, 1.074, 8.111], [6.552, 5.486, 21.973], [7.664, 3.736, 21.683], [4.464, 10.338, 19.381], [10.385, 10.733, 21.485], [10.534, 1.284, 15.291], [7.994, 1.987, 23.497], [9.041, 9.576, 19.353], [5.185, 1.983, 23.449], [10.384, 3.729, 21.481], [3.888, 10.733, 23.072], [3.2, 7.626, 16.526], [2.416, 10.732, 21.68], [7.665, 10.738, 21.683], [1.654, 4.363, 16.357], [1.3, 1.983, 21.962], [6.943, 2.899, 17.304], [1.302, 8.983, 21.965], [2.744, 8.984, 23.495], [2.743, 1.986, 23.488], [9.14, 3.733, 23.07], [1.302, 5.482, 21.963], [10.24, 3.7, 19.364], [7.443, 7.567, 18.132], [9.203, 3.594, 14.457], [6.553, 8.987, 21.971], [3.893, 8.358, 19.043], [1.948, 1.143, 15.99], [6.289, 5.604, 19.92], [5.136, 10.736, 21.489], [5.676, 7.35, 19.22], [1.988, 8.792, 17.791], [9.139, 10.735, 23.072], [7.996, 5.484, 23.499], [3.012, 3.511, 19.287], [10.438, 1.984, 23.441], [5.186, 5.485, 23.448], [2.414, 7.233, 21.681], [6.55, 1.986, 21.972], [5.752, 10.717, 17.866], [3.831, 1.715, 19.5], [3.888, 7.232, 23.073], [3.886, 3.733, 23.072], [10.65, 0.348, 19.382], [10.383, 7.232, 21.481], [5.186, 8.983, 23.445], [8.812, 7.692, 15.387], [2.743, 5.483, 23.494], [0.755, 10.633, 17.53], [6.679, 1.928, 19.859], [9.142, 7.234, 23.073], [7.996, 8.99, 23.498], [1.203, 2.123, 19.848], [6.809, 3.79, 19.089], [1.323, 9.187, 19.768], [5.135, 7.234, 21.488], [10.438, 5.481, 23.438], [5.135, 3.733, 21.49], [2.415, 3.735, 21.676], [10.438, 8.978, 23.441], [3.661, 5.17, 15.523], [0.216, 7.908, 17.542], [6.308, 9.217, 19.854], [4.837, 3.872, 18.572], [9.272, 5.546, 14.756], [1.276, 4.944, 19.785], [7.664, 7.237, 21.688], [7.622, 0.366, 18.721], [7.185, 6.914, 16.19], [1.902, 9.63, 15.559], [2.605, 2.727, 17.386], [8.672, 4.847, 19.259], [2.774, 5.389, 17.828], [0.092, 2.33, 13.213], [4.845, 2.089, 17.136], [4.345, 5.896, 12.63], [10.575, 3.673, 17.34], [4.146, 9.464, 15.562], [9.824, 9.64, 15.75], [2.672, 4.919, 13.552], [6.126, 7.118, 13.129], [0.869, 5.613, 14.975], [8.362, 0.343, 16.892], [3.288, 10.416, 17.606], [6.315, 9.632, 12.423], [5.785, 8.016, 15.049], [9.426, 7.368, 19.134], [1.93, 3.08, 14.817], [9.874, 6.278, 11.712], [8.92, 2.521, 16.346], [8.467, 5.322, 16.502], [3.945, 1.103, 15.383], [9.19, 1.847, 18.982]]}, "notes_on_the_results": {"known_limit": "Where our DFT code holds a lanthanide's 4f shell in the core, it uses pslibrary's PAW files with an added f projector. That projector was set by agreement with VASP, so a repeat in VASP isn't wholly independent. "}, "run_times": ["melt and quench of 2 cells with the learned potential PET-MAD, 64 runs (164 atoms): 2,912 to 4,964 s each on 4 vCPUs (AMD EPYC, Intel Xeon).", "r²SCAN relaxation in our DFT code, 128 runs (164 atoms): 131 to 1,145 s each on 16 vCPUs (AMD EPYC, Intel Xeon).", "HSE06 single point in our DFT code, 4 runs (164 atoms): 548 to 1,209 s each on 16 vCPUs (AMD EPYC, Intel Xeon)."]}